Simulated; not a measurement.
{"formula": "Ba2ThO4", "space_group": "Pbam", "property": "spin–orbit splittings at the band edges", "method": {"name": "r²SCAN with spin–orbit coupling", "program": "dft", "known_error": "In our tests on 11 semiconductors with no atom heavier than tellurium, r²SCAN's split-off energies were typically 5% under the measured ones (in Carrier and Wei, arXiv:cond-mat/0403409), while its gaps are usually too narrow, and its spin splittings have had only one test against measurement (Sakano et al., arXiv:1205.3005)."}, "notes": ["The bands, and so the gap, were made self-consistent with spin–orbit coupling, with no atom moved.", "The crystal has an inversion, which with time reversal keeps every level twofold, so no band's spins are split.", "Coordinates of k are in the reciprocal axes of the conventional cell.", "The remaining notes are on the crystal's structure and ground state.", "The gap in r²SCAN is typically 20 to 30% too narrow, by our tests.", "With spin–orbit coupling a gap in r²SCAN is usually too narrow, so it needn't be nearer the real one than the gap without."], "structure": {"cell": {"a": 6.472, "b": 11.134, "c": 3.752}, "sites": [["Ba", "4g", 0.0554, 0.3217, 0], ["Th", "2b", 0, 0, 0.5], ["O", "4g", 0.2164, 0.0417, 0], ["O", "4h", 0.1413, 0.8125, 0.5]], "relaxed_in": "r²SCAN", "starting_structure": "a calculated one from the Alexandria database"}, "values": {"r²SCAN_gap_without_the_coupling_eV": 3.58, "r²SCAN_gap_with_the_coupling_eV": 3.36, "valence_top_at": "zone-boundary point k = (0, 0, 0.5)", "conduction_bottom_at": "Γ", "valence_spin_splitting_meV": 0, "valence_spin_splitting_coefficient_α_eV_Å": 0, "conduction_spin_splitting_meV": 0, "conduction_spin_splitting_coefficient_α_eV_Å": 0}, "ground_state": {"method": "r²SCAN", "program": "dft", "energy_above_hull_meV_per_atom": 0, "magnetic_order": "none"}, "notes_on_the_results": {"notes": ["Without the coupling, the valence edge at the zone-boundary point k = (0, 0, 0.5) has three levels within 186 meV. With it, the second pair of levels there lies 98 meV lower than the first, and the third 354 meV lower. The closest fit to one threefold level has a split-off energy of 259 meV. That doesn't count as a value, since without the coupling another level lies only 86 meV beyond them, and may be among those pairs.", "Without the coupling, the conduction edge isn't a threefold level that lies clear of the other bands, so it gets no split-off energy."]}, "run_times": {"this_property": ["r²SCAN+SOC single point with band energies (14 atoms, 36 k-points, with a search for the band edges over many further k-points): 18 s on 16 vCPUs (AMD EPYC)."]}}